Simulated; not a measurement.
{"formula": "Be2I3Cl", "space_group": "Cm", "property": "effective masses", "method": {"name": "r²SCAN+rVV10 without spin–orbit coupling or phonons, as the bare bands' conductivity masses, averaged over each edge's carriers at 300 K", "program": "The DFT code and BoltzTraP2 26.3.1", "known_error": "In our tests against HSE06 with spin–orbit coupling, r²SCAN's mean masses were 8% off for the electrons of 12 semiconductors and 13% off for the holes of nine, which were mostly too light."}, "notes": ["A carrier's mass is the harmonic mean over directions.", "The distance to the next band is the least at one k-point, among the states within 0.1 eV of the edge.", "Spin–orbit coupling on its heavy atoms can change the masses markedly.", "Coordinates of k are in the reciprocal axes of the conventional cell.", "The remaining notes are on the crystal's structure and ground state.", "The gap of a halide in r²SCAN+rVV10 is typically 25 to 35% too narrow, by our tests.", "With spin–orbit coupling a gap in r²SCAN+rVV10 is usually too narrow, so it needn't be nearer the real one than the gap without."], "structure": {"cell": {"a": 12.636, "b": 5.789, "c": 5.901, "beta": 116.48}, "sites": [["Be", "4b", 0, 0.2386, 0], ["I", "2a", 0.1211, 0, 0.3602], ["I", "2a", 0.3755, 0, 0.094], ["I", "2a", 0.6159, 0, 0.8798], ["Cl", "2a", 0.9086, 0, 0.7325]], "relaxed_in": "r²SCAN+rVV10", "starting_structure": "a calculated one from the Open Quantum Materials Database"}, "values": {"electron_mass_mₑ": 0.9, "electron_masses_by_direction_mₑ": {"at 19° from [10−1]": 0.71, "along b": 0.86, "at 24° from [101]": 1.3}, "electron_density_of_states_mass_mₑ": 1.5, "effective_density_of_conduction_states_at_300_K_per_cm3": 4.5e+19, "conduction_bottom_at": "near k = (1, 0.17, 0)", "distance_to_the_next_conduction_band_eV": 0.18, "hole_mass_mₑ": 2.6, "hole_masses_by_direction_mₑ": {"at 4° from a": 2.1, "along b": 2.3, "at 4° from the normal to the ab plane": 4.1}, "hole_density_of_states_mass_mₑ": 2.7, "effective_density_of_valence_states_at_300_K_per_cm3": 1.1e+20, "valence_top_at": "zone-boundary point k = (1, 0, −0.5)", "distance_to_the_next_valence_band_eV": 0.2}, "ground_state": {"method": "r²SCAN+rVV10", "program": "dft", "energy_above_hull_meV_per_atom": 29, "magnetic_order": "none"}, "run_times": {"this_property": ["r²SCAN+rVV10 single point with band energies, 2 runs (6 atoms, 48 k-points): 8 s (bands at 1 k-point) and 15 s (bands at 72 k-points) on 4 vCPUs (Intel Xeon).", "r²SCAN+rVV10 single point with band energies, 4 runs (6 atoms, 48 k-points): from 19 s to 31 s (both of those: bands at 320 k-points) on 16 vCPUs (Intel Xeon), summing to 97 s.", "BoltzTraP2, band interpolation and Boltzmann transport (6 atoms, 5 bands, 588 irreducible k-points): 6 s on 4 vCPUs (AMD EPYC).", "Together these used 28 vCPU-minutes."]}}